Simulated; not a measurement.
{"formula": "BaLaI5", "space_group": "P2_1/m", "property": "orbital make-up of the electronic states", "method": {"name": "r²SCAN+rVV10, with Löwdin's projections of the states", "program": "our DFT code", "known_error": "In our tests on 61 crystals, our DFT code and VASP agreed within 0.05 eV on a centre and 1 point on a share nine times in ten, but another choice of orbitals often changes a share by 10 to 60% of itself, and typically moves a centre by 0.1 eV, or by 0.3 for an early metal's d and 0.7 for a metal's p."}, "notes": ["Our DFT code projects the states on free atoms' orbitals, made orthogonal by Löwdin's method, and our own script averages over energy, so counts and shares are approximate.", "A shell's centre is the mean energy of the middle 80% of its filled states, over all its element's atoms, and its marks are the means around their 10% and 90% points. Its count includes its share of the bonds, so a formally empty shell has one too.", "Energies are from the valence-band top, and states are counted down to −12 eV, or −17 for Ba 5p, La 5d and I 5p. A shell may have gaps between its marks, so its centre is a mean and needn't be a level. Weight in a distant band can pull a mark far out, and the centre too.", "The shares of the highest filled and the lowest empty state are means over any states that are degenerate with them. Those within 0.3 eV can differ, since a flatter band nearby can outweigh that state.", "The rest of the states lies in shells that aren't named, such as most elements' outer s, or in no orbital, as between the atoms. Most metals' empty p shells aren't projected on, so their neighbours' counts and shares take in part of that weight.", "The empty d shell of Ba is projected on for the shares, and not for the counts.", "The d shells of Ba and La are wide enough to take in part of the neighbours' states, so their weight in the filled states can be too high.", "The f shell of La is empty in the free atom, so its count is mixed in from other states, and its weight in the filled states depends much on the projection.", "r²SCAN puts the empty f levels of La too low, so their share of the lowest empty states can be too high.", "These states are calculated without spin–orbit coupling, which would split Ba 5p and I 5p.", "The remaining notes are on the crystal's structure and ground state.", "The gap of a halide in r²SCAN+rVV10 is typically 25 to 35% too narrow, by our tests.", "With spin–orbit coupling a gap in r²SCAN+rVV10 is usually too narrow, so it needn't be nearer the real one than the gap without."], "caution": "The crystal's structure or ground state is in some doubt; see the notes after the results.", "structure": {"cell": {"a": 8.715, "b": 4.788, "c": 14.81, "beta": 88.77}, "sites": [["Ba", "2e", 0.0552, 0.25, 0.1549], ["La", "2e", 0.5757, 0.25, 0.6516], ["I", "2e", 0.1767, 0.25, 0.9307], ["I", "2e", 0.3127, 0.25, 0.4869], ["I", "2e", 0.6519, 0.25, 0.2883], ["I", "2e", 0.6375, 0.25, 0.8612], ["I", "2e", 0.9437, 0.25, 0.6632]], "relaxed_in": "r²SCAN+rVV10", "starting_structure": "a calculated one from the Materials Project"}, "values": {"filled_shells": {"Ba 5p": {"electrons_per_atom": 6.0, "centre_eV": -12.19, "lower_mark_eV": -12.5, "upper_mark_eV": -11.2}, "La 5d": {"electrons_per_atom": 1.8, "centre_eV": null, "lower_mark_eV": null, "upper_mark_eV": -1.0}, "La 4f": {"electrons_per_atom": 0.2, "centre_eV": -1.29, "lower_mark_eV": -2.7, "upper_mark_eV": -0.5}, "I 5p": {"electrons_per_atom": 5.5, "centre_eV": -1.44, "lower_mark_eV": -2.7, "upper_mark_eV": -0.4}}, "shares_within_0.3_eV_of_the_valence_band_top_percent": {"I 5p": 94, "Ba 5d": 3, "La 5d": 1, "La 4f": 1, "the rest": 2}, "shares_within_0.3_eV_of_the_conduction_band_bottom_percent": {"La 4f": 54, "La 5d": 34, "Ba 5d": 4, "I 5p": 4, "the rest": 5}, "shares_of_the_highest_filled_state_percent": {"I 5p": 96, "Ba 5d": 2, "La 4f": 1, "the rest": 1}, "shares_of_the_lowest_empty_state_percent": {"La 5d": 41, "La 4f": 38, "Ba 5d": 9, "I 5p": 4, "the rest": 7}}, "ground_state": {"method": "r²SCAN+rVV10", "program": "our DFT code", "energy_above_hull_meV_per_atom": 62, "magnetic_order": "none"}, "notes_on_the_results": {"notes": ["Part of La 5d lies far down, among the s bands, which pull its lower mark down to −10.0 eV, and can pull its centre too, which comes out at −2.74 eV, so neither is given as a value.", "The highest energy at which Ba 5p holds most of the states is −12.13 eV, with no empty range between that and the next filled states.", "The remaining notes are on the crystal's structure and ground state.", "The crystal's strongest bonds, judged by their lengths, formed layers before its relaxation, and now form a three-dimensional network.", "Another structure of this formula, one from the Materials Project in space group Cc, lies 28 meV per atom below the crystal."]}, "run_times": {"this_property": ["Our DFT code, r²SCAN+rVV10 single point with density of states, 2 runs (14 atoms, 54 k-points, 336-point k-mesh for the density of states): 48 to 98 s each on 16 vCPUs.", "Of these, the runs added for the analysis of the shells (methods run: r²SCAN+rVV10) used 26 vCPU-minutes.", "Of these, the runs added for the analysis of the band edges (methods run: r²SCAN+rVV10) used 13 vCPU-minutes.", "A calculation may also rest on runs that weren't added for it."]}}